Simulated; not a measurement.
{"material": "amorphous Sr₀.₉La₀.₁O₀.₉N₀.₁ on GaN", "family": "amorphous insulators on GaN and silicon carbide", "design": {"channel": "GaN", "host": "Sr", "guest": "La", "share": 0.1, "nitrogen": 0.1}, "what": "one cell of amorphous Sr₀.₉La₀.₁O₀.₉N₀.₁", "formula": "La5Sr45N5O45", "method": "Quenched from the melt with the learned potential PET-MAD, which also gave the vibrations, and relaxed with its cell in r²SCAN (our DFT code). The gap with vibrations is from one snapshot, so its difference from the gap at rest is noisy. A gap is at Γ. It passes over one filled level for every 20 anions, and up to as many empty ones that are spread over fewer than ten atoms. The optical permittivity is from r²SCAN in VASP.", "check_against_measurements": {"summary": "Barriers for holes were compared with 18 photoemission values from three groups, mostly of simple oxides on GaN. A change of insulator within one group's values was 0.63 eV off, against 1.03 eV for predicting no change, but among the metal oxides alone it was hardly better than predicting no change. Barriers for electrons failed the same check (1.6 eV off, no better than no change), and oxynitrides, the interface's own dipole and the other properties are unchecked.", "properties": {"barrier for holes": {"bar": "missed, with an error in a change of 0.63 eV, where 0.5 was allowed and predicting no change gives 1.03", "least_change_taken_as_resolved": "0.65 eV"}}, "failed": {"barrier for electrons": "an error in a change of 1.63 eV, against a bar of 0.50 and 1.60 for predicting no change"}}, "caveats": ["By our own rule, a cell is partly crystallised if its cations' strongest Bragg peak is over half a perfect crystal's. Glassy ones have 0.15 to 0.4 of it, and some lie between.", "The hybrid's gaps of these glasses can miss those of real films by about 2 eV either way. Silica's is 9.9 eV against a measured 8.9 (Afanas'ev and Stesmans, 2000), and MgO's barriers on GaN are 2.3 eV for holes and 0.1 for electrons, against a measured 1.2 and 2.8 (Supardan and colleagues, 2019)."], "caution": "Some of these results are doubtful; see the notes after them.", "quench_ps": 13.8, "partly_crystallised": false, "gap_ev": {"r2scan": 1.064, "hse06": 1.566, "dielectric_dependent_pbe0": 1.699, "dielectric_dependent_pbe0_with_vibrations": 1.95}, "cations": {"La": {"anions_around": 5.4, "median_bond_angstrom": 2.461}, "Sr": {"anions_around": 4.956, "median_bond_angstrom": 2.53}}, "largest_force_left_ev_angstrom": 0.041, "structure_from_learned_potential": {"lattice_angstrom": [[12.666, 0.0, 0.0], [0.0, 12.666, 0.0], [0.0, 0.0, 12.666]], "sites_fractional": [["La", 0.2996, 0.0512, 0.2045], ["Sr", 0.5107, 0.0369, 0.402], ["La", 0.3803, 0.1199, 0.891], ["Sr", 0.6376, 0.4645, 0.8478], ["Sr", 0.0279, 0.0718, 0.4342], ["Sr", 0.1218, 0.2207, 0.9305], ["O", 0.7907, 0.1983, 0.0549], ["Sr", 0.5622, 0.8989, 0.9194], ["O", 0.8765, 0.1086, 0.3107], ["O", 0.0054, 0.3599, 0.0228], ["O", 0.3418, 0.2309, 0.2264], ["O", 0.8702, 0.3494, 0.547], ["O", 0.3592, 0.9896, 0.0249], ["Sr", 0.2186, 0.0433, 0.6617], ["Sr", 0.7026, 0.9847, 0.6867], ["O", 0.0924, 0.588, 0.0324], ["O", 0.8065, 0.7452, 0.5215], ["O", 0.1058, 0.1651, 0.5765], ["Sr", 0.2019, 0.8629, 0.4025], ["O", 0.4315, 0.9298, 0.2718], ["Sr", 0.9744, 0.836, 0.5817], ["O", 0.7287, 0.4531, 0.0092], ["La", 0.9691, 0.4799, 0.6617], ["N", 0.2354, 0.5212, 0.7453], ["Sr", 0.4981, 0.1958, 0.6608], ["O", 0.8098, 0.1593, 0.8067], ["Sr", 0.0082, 0.9514, 0.1928], ["Sr", 0.7842, 0.6809, 0.7157], ["O", 0.5499, 0.6602, 0.3872], ["O", 0.8139, 0.4846, 0.7621], ["O", 0.628, 0.9481, 0.5098], ["Sr", 0.7995, 0.9586, 0.4229], ["O", 0.5307, 0.4472, 0.208], ["Sr", 0.9523, 0.23, 0.1671], ["N", 0.3373, 0.2342, 0.7416], ["Sr", 0.138, 0.6895, 0.2016], ["Sr", 0.6777, 0.3274, 0.1361], ["Sr", 0.7079, 0.4124, 0.6158], ["O", 0.8808, 0.0112, 0.5869], ["O", 0.8095, 0.3853, 0.2611], ["Sr", 0.8611, 0.3326, 0.9053], ["Sr", 0.723, 0.0621, 0.1813], ["O", 0.3209, 0.6306, 0.1395], ["O", 0.7036, 0.9845, 0.9962], ["Sr", 0.7681, 0.8097, 0.0742], ["Sr", 0.4914, 0.6762, 0.7667], ["Sr", 0.186, 0.3169, 0.6424], ["Sr", 0.6718, 0.523, 0.3295], ["Sr", 0.0203, 0.7214, 0.9203], ["O", 0.9868, 0.5878, 0.2699], ["Sr", 0.1392, 0.4334, 0.137], ["O", 0.237, 0.6764, 0.3754], ["O", 0.252, 0.3854, 0.9747], ["Sr", 0.9275, 0.1883, 0.658], ["N", 0.9495, 0.8595, 0.0263], ["O", 0.0773, 0.3239, 0.2758], ["O", 0.6417, 0.812, 0.7588], ["O", 0.481, 0.5544, 0.9106], ["Sr", 0.4839, 0.3113, 0.3426], ["Sr", 0.5827, 0.5887, 0.0757], ["Sr", 0.3722, 0.8197, 0.1197], ["Sr", 0.6559, 0.1588, 0.9172], ["N", 0.3334, 0.4306, 0.4355], ["O", 0.9974, 0.875, 0.3853], ["O", 0.0509, 0.0967, 0.0587], ["O", 0.1921, 0.8841, 0.1812], ["Sr", 0.874, 0.7273, 0.3324], ["Sr", 0.7634, 0.2538, 0.3949], ["Sr", 0.3927, 0.5812, 0.3046], ["Sr", 0.165, 0.9377, 0.9789], ["O", 0.0243, 0.3353, 0.7689], ["O", 0.6193, 0.3852, 0.4543], ["O", 0.2066, 0.7686, 0.8937], ["Sr", 0.8783, 0.5249, 0.1244], ["N", 0.3346, 0.5588, 0.6887], ["O", 0.6174, 0.5938, 0.6591], ["O", 0.2041, 0.0681, 0.849], ["O", 0.5552, 0.7773, 0.0706], ["O", 0.7387, 0.6469, 0.193], ["Sr", 0.9688, 0.4312, 0.3782], ["La", 0.3794, 0.3995, 0.8141], ["La", 0.2264, 0.5544, 0.5112], ["Sr", 0.4, 0.3518, 0.0911], ["O", 0.4924, 0.267, 0.9563], ["O", 0.7581, 0.8842, 0.2518], ["O", 0.1628, 0.8714, 0.5933], ["O", 0.2003, 0.0623, 0.3539], ["O", 0.6153, 0.166, 0.3036], ["O", 0.0856, 0.4462, 0.5279], ["Sr", 0.8875, 0.0367, 0.9518], ["Sr", 0.4819, 0.4862, 0.5622], ["O", 0.99, 0.6704, 0.7175], ["Sr", 0.6181, 0.7553, 0.5371], ["Sr", 0.289, 0.6115, 0.961], ["Sr", 0.1916, 0.7232, 0.7145], ["Sr", 0.5914, 0.7984, 0.2609], ["Sr", 0.1045, 0.4697, 0.8827], ["Sr", 0.2179, 0.2665, 0.375], ["O", 0.5449, 0.366, 0.7116], ["O", 0.5356, 0.0622, 0.7993]]}, "structure_after_r2scan": {"lattice_angstrom": [[12.758, 0.153, 0.208], [0.153, 12.639, 0.405], [0.208, 0.405, 12.617]], "sites_fractional": [["La", 0.3064, 0.0514, 0.2005], ["Sr", 0.5157, 0.0259, 0.3962], ["La", 0.3838, 0.1224, 0.8786], ["Sr", 0.6319, 0.4648, 0.8454], ["Sr", 0.0238, 0.0683, 0.4374], ["Sr", 0.1266, 0.2288, 0.9265], ["O", 0.7916, 0.1997, 0.0542], ["Sr", 0.5628, 0.9044, 0.9281], ["O", 0.8758, 0.0995, 0.3075], ["O", 0.0027, 0.3698, 0.0244], ["O", 0.3477, 0.2271, 0.2308], ["O", 0.8628, 0.3328, 0.5375], ["O", 0.3616, 0.9891, 0.0217], ["Sr", 0.215, 0.0385, 0.6586], ["Sr", 0.6924, 0.9793, 0.6833], ["O", 0.0934, 0.5946, 0.0275], ["O", 0.8124, 0.7326, 0.526], ["O", 0.114, 0.1711, 0.562], ["Sr", 0.2036, 0.8615, 0.3956], ["O", 0.428, 0.9219, 0.2744], ["Sr", 0.9727, 0.8304, 0.5833], ["O", 0.7263, 0.4585, 0.0083], ["La", 0.9709, 0.4921, 0.6664], ["N", 0.2376, 0.5326, 0.7393], ["Sr", 0.5001, 0.2144, 0.6454], ["O", 0.8192, 0.1755, 0.8116], ["Sr", 0.0171, 0.9582, 0.1977], ["Sr", 0.7796, 0.6783, 0.7238], ["O", 0.5468, 0.6409, 0.3981], ["O", 0.811, 0.4809, 0.759], ["O", 0.6326, 0.94, 0.5107], ["Sr", 0.8043, 0.9481, 0.4225], ["O", 0.5295, 0.4447, 0.2094], ["Sr", 0.9522, 0.2307, 0.1679], ["N", 0.3395, 0.2501, 0.7416], ["Sr", 0.1337, 0.6896, 0.1997], ["Sr", 0.6783, 0.3228, 0.1406], ["Sr", 0.7129, 0.4126, 0.6137], ["O", 0.88, 0.0115, 0.5852], ["O", 0.8083, 0.3776, 0.2606], ["Sr", 0.8628, 0.3377, 0.9068], ["Sr", 0.7261, 0.0588, 0.1831], ["O", 0.3138, 0.6257, 0.1402], ["O", 0.7033, 0.988, 0.0003], ["Sr", 0.7715, 0.8137, 0.0807], ["Sr", 0.4892, 0.6887, 0.7674], ["Sr", 0.1897, 0.3194, 0.6369], ["Sr", 0.6688, 0.5088, 0.3274], ["Sr", 0.0243, 0.7372, 0.921], ["O", 0.9852, 0.5789, 0.2659], ["Sr", 0.1349, 0.434, 0.138], ["O", 0.2361, 0.6752, 0.3704], ["O", 0.2512, 0.3942, 0.9775], ["Sr", 0.9317, 0.1904, 0.6571], ["N", 0.9533, 0.8658, 0.0405], ["O", 0.0753, 0.3128, 0.2789], ["O", 0.6434, 0.81, 0.7748], ["O", 0.4793, 0.5585, 0.9128], ["Sr", 0.4786, 0.3055, 0.35], ["Sr", 0.5858, 0.5885, 0.0716], ["Sr", 0.3691, 0.8155, 0.1251], ["Sr", 0.6566, 0.1628, 0.9115], ["N", 0.3313, 0.4232, 0.4469], ["O", 0.9945, 0.8677, 0.3857], ["O", 0.0496, 0.1033, 0.0534], ["O", 0.1947, 0.8816, 0.1798], ["Sr", 0.8767, 0.7208, 0.3327], ["Sr", 0.7603, 0.2411, 0.3996], ["Sr", 0.39, 0.5729, 0.303], ["Sr", 0.1705, 0.9424, 0.9798], ["O", 0.031, 0.3428, 0.7698], ["O", 0.6126, 0.3679, 0.4643], ["O", 0.2113, 0.7778, 0.8883], ["Sr", 0.8771, 0.5216, 0.1244], ["N", 0.3351, 0.5693, 0.6838], ["O", 0.6158, 0.5991, 0.6653], ["O", 0.2027, 0.0755, 0.8433], ["O", 0.5534, 0.7758, 0.0772], ["O", 0.7361, 0.6427, 0.1954], ["Sr", 0.9682, 0.4196, 0.383], ["La", 0.3795, 0.4055, 0.8134], ["La", 0.2275, 0.5544, 0.5141], ["Sr", 0.402, 0.3532, 0.0894], ["O", 0.4865, 0.2647, 0.9518], ["O", 0.7483, 0.876, 0.2612], ["O", 0.154, 0.8784, 0.5869], ["O", 0.1846, 0.0569, 0.3348], ["O", 0.617, 0.167, 0.2989], ["O", 0.0762, 0.4574, 0.529], ["Sr", 0.8905, 0.0468, 0.9559], ["Sr", 0.485, 0.4985, 0.5597], ["O", 0.9897, 0.6724, 0.7317], ["Sr", 0.6241, 0.7469, 0.5299], ["Sr", 0.2878, 0.6124, 0.9621], ["Sr", 0.1982, 0.7303, 0.7113], ["Sr", 0.5874, 0.7873, 0.2628], ["Sr", 0.1045, 0.4797, 0.88], ["Sr", 0.2156, 0.2489, 0.3788], ["O", 0.5492, 0.3721, 0.7117], ["O", 0.5451, 0.0712, 0.7901]]}, "notes_on_the_results": {"known_limit": "Against 12 measured cases on GaN and SiC, ten of this method's conduction edges were within about 0.8 eV, as often high as low. MgO's was about 3 eV too low, and that of an oxide of Al and Ti 1.5 eV too high. So a change in the barrier for electrons between insulators was no better than predicting none. "}, "run_times": ["r²SCAN and HSE06 on the channel's crystal in our DFT code (4 atoms): 11 s on 16 vCPUs (Intel Xeon).", "melt, quench and vibrations of the glass with PET-MAD, 6 runs (100 atoms): 1,934 to 2,288 s each on 4 vCPUs (AMD EPYC).", "r²SCAN relaxation of the glass in our DFT code, 5 runs (100 atoms): 324 to 1,024 s each on 16 vCPUs (Intel Xeon).", "levels of the glass in our DFT code, once with HSE06 and twice with dielectric-dependent PBE0, 5 runs (100 atoms): 386 to 918 s each on 16 vCPUs (AMD EPYC, Intel Xeon).", "r²SCAN relaxation of the glass in our DFT code, with no result: 416 s on 16 vCPUs (Intel Xeon).", "melt and quench of the insulator on the channel with PET-MAD, 10 runs (282 atoms): 1,348 to 2,188 s each on 16 vCPUs (AMD EPYC).", "r²SCAN relaxation of the stack in our DFT code, 10 runs (372 atoms): 575 to 3,133 s each on 16 vCPUs (Intel Xeon)."]}